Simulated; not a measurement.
{"formula": "CoPtTeO6", "space_group": "P4_2nm", "property": "band gap and magnetic moments under pressure", "method": {"name": "r²SCAN+U (U = 2.3 eV on Co), from cells of slightly less and more volume with the shape and atoms relaxed, at 0 K", "program": "dft", "known_error": "In our tests of r²SCAN on nine mostly stiff crystals without moments, the gap's dE/d ln V was on average 1.0 eV from the measured one and its dE/dP 7 meV per GPa, though a soft crystal's error per GPa can be many times that, and those tests say nothing of a magnet's slopes."}, "notes": ["The slopes leave out spin–orbit coupling, which can change them.", "The remaining notes are on the crystal's structure and ground state.", "In our tests on oxides, the gap in r²SCAN with a U missed measured ones by 0.5 eV on average, and was about as often too wide as too narrow.", "r²SCAN+U can choose the wrong magnetic order, or give one to a crystal that really has none."], "values": {"gap_slope_with_pressure_meV_per_GPa": 20.5, "gap_slope_with_log_volume_eV": -4.27, "least_direct_gap_slope_with_log_volume_eV": -4.33, "log_moment_slope_with_log_volume": 0.05, "hydrostatic_bulk_modulus_GPa": 209}, "structure": {"cell": {"a": 4.597, "c": 9.331}, "sites": [["Co", "2a", 0, 0, 0], ["Pt", "2a", 0, 0, 0.3338], ["Te", "2a", 0, 0, 0.669], ["O", "4c", 0.1897, 0.1897, 0.5045], ["O", "4c", 0.1923, 0.1923, 0.8286], ["O", "4c", 0.1995, 0.1995, 0.1682]], "relaxed_in": "r²SCAN+U (U = 2.3 eV on Co)", "starting_structure": "a calculated one from the Alexandria database"}, "ground_state": {"method": "r²SCAN+U", "program": "dft", "energy_above_hull_meV_per_atom": 0, "band_gap_eV": 0.87, "band_gap_with_spin_orbit_eV": 0.89, "magnetic_order": "antiferromagnetic"}, "notes_on_the_results": {"notes": ["With 2% less and more volume (steps of 0.02 in ln V), and the shape and atoms relaxed, in the same magnetic order, the pressure changes by +4.38 and −3.97 GPa, which is a bulk modulus of 209 GPa. Each 1% of volume changes a by 0.40% and c by 0.21%.", "The r²SCAN+U gap changes by +87 meV when squeezed and by −84 meV when stretched, so dE/d ln V is −4.27 eV and dE/dP is 20.5 meV per GPa.", "The least direct gap changes by +88 meV when squeezed and by −85 meV when stretched, so its dE/d ln V is −4.33 eV and its dE/dP is 20.7 meV per GPa.", "The integral of the spin density's size, which is 0.33 μB per atom, changes by −0.10% when squeezed and by +0.11% when stretched, so d ln m/d ln V is 0.05."]}, "run_times": {"this_property": ["r²SCAN+U relaxation in a fixed cell, 7 runs (36 atoms, 108 k-points, spin-polarised): from 78 s (2 steps) to 3.0 min (5 steps) on 16 vCPUs (AMD EPYC), summing to 16 min.", "r²SCAN+U single point with band energies, 3 runs (36 atoms, 108 k-points, bands at 49 k-points, spin-polarised): 89 to 97 s each on 16 vCPUs (AMD EPYC), summing to 4.6 min.", "Together these used 5.5 vCPU-hours."]}}